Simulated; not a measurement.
{"formula": "Ba3NiSb2O9", "space_group": "P6_3/mmc", "property": "surface energy and band edges", "of": {"face": "(0 0 0 1)", "termination": "half a plane of Ni, with BaO3 at 1.22 Å beneath it as cut"}, "method": {"name": "r²SCAN+U (U = 2.4 eV on Ni) on a slab, with HSE06 for the band edges that are marked so", "program": "dft", "known_error": "Magnets with a gap are untested, and on ten faces of other crystals ionisation energies were on average 0.8 eV too low in r²SCAN and 0.4 eV off in HSE06, and up to 1.7 and 1.1 too low. No slab in those tests had a U."}, "notes": ["The slab was started in the crystal's magnetic order, and no other was tried at the face.", "The band edges are the crystal's own, and leave out the face's states in the gap.", "The moments are sizes, for each element's outermost atoms, however deep those lie. Each is within a sphere whose radius is about 0.4 of its atom's shortest bond, so a change in that bond at the face changes the value by that alone.", "The cut leaves half of one plane on each side, and a face that ends in a whole plane can have very different values.", "The cut breaks 20.2 Ba–O (2.99 Å) and 10.1 Ni–O (2.10 Å) bonds per nm², for the two new faces together.", "With a U, the d or f electrons at a face may have several states, and no other was sought.", "The slab is bare and stoichiometric. A learned potential (PET-OMat) chose its cut and starting positions, from which r²SCAN+U relaxed it, with its middle held. A reconstruction may have been missed.", "The values leave out spin–orbit coupling.", "The remaining notes are on the crystal's structure and ground state.", "In our tests on oxides of divalent Mn or Ni, the gap in r²SCAN with a U was mostly too narrow, by up to 1.8 eV.", "r²SCAN+U can choose the wrong magnetic order, or give one to a crystal that really has none."], "caution": "The crystal's structure or ground state is in some doubt; see the notes after the results.", "structure": {"cell": {"a": 5.85, "c": 14.449}, "sites": [["Ba", "2b", 0, 0, 0.25], ["Ba", "4f", "1/3", "2/3", 0.0876], ["Ni", "2a", 0, 0, 0], ["Sb", "4f", "1/3", "2/3", 0.6513], ["O", "6h", 0.5183, 0.0366, 0.25], ["O", "12k", 0.1689, 0.3378, 0.5838]], "relaxed_in": "r²SCAN+U (U = 2.4 eV on Ni)", "starting_structure": "a calculated one from the Materials Project", "slab": {"atoms": 120, "thickness_A": 28.9, "surface_cell": {"a": 5.85, "b": 10.13, "gamma": 90.0}}}, "values": {"surface_energy_J_per_m2": 1.04, "ionisation_energy_eV": 5.47, "electron_affinity_eV": 1.99, "ionisation_energy_hse06_eV": 6.07, "electron_affinity_hse06_eV": 1.7, "gap_at_face_eV": 2.8, "filled_surface_states_above_valence_top_eV": 0.22, "empty_surface_states_below_conduction_bottom_eV": 0.47, "tensile_surface_stress_averaged_over_directions_N_per_m": -1.3, "outer_atoms_move_out_from_slab_middle_A": {"Ni": -0.61}, "moment_within_spheres_of_topmost_atoms_μB": {"Ni": 1.53}, "their_moment_within_spheres_in_the_crystal_μB": {"Ni": 1.73}}, "ground_state": {"method": "r²SCAN+U", "program": "dft", "energy_above_hull_meV_per_atom": 0, "magnetic_order": "antiferromagnetic"}, "notes_on_the_results": {"notes": ["The remaining notes are on the crystal's structure and ground state.", "A non-collinear magnetic order, of which none was calculated, is likely to be lower."]}, "run_times": {"this_property": ["The learned potential PET-OMat, first guess at the structure, which DFT may not use (60 atoms): 17 s on 4 vCPUs (AMD EPYC).", "The learned potential PET-OMat, screening and relaxations of candidate slabs, 5 runs: from 12 s (at most 96 atoms) to 20 min (at most 200 atoms, 8 faces) on 16 vCPUs (AMD EPYC), summing to 33 min.", "r²SCAN+U single point, 15 runs (spin-polarised): from 27 s (60 atoms, 16 k-points) to 25 min (300 atoms, 4 k-points, cell with vacuum) on 16 vCPUs (AMD EPYC), summing to 1.7 h.", "r²SCAN+U single point, 2 runs (300 atoms, 20 k-points, spin-polarised, cell with vacuum): 60 to 84 min each on 32 vCPUs (Intel Xeon).", "r²SCAN+U relaxation in a fixed cell, 5 runs (spin-polarised, cell with vacuum): from 1.7 min (60 atoms, 6 k-points, 8 steps) to 11 min (180 atoms, 6 k-points, 7 steps) on 16 vCPUs (AMD EPYC), summing to 34 min.", "r²SCAN+U relaxation in a fixed cell (300 atoms, 4 k-points, spin-polarised, cell with vacuum, 11 steps): 30 min on 32 vCPUs (AMD EPYC).", "r²SCAN+U single point with band energies (300 atoms, 4 k-points, bands at 14 k-points, spin-polarised, cell with vacuum): 30 min on 32 vCPUs (AMD EPYC).", "r²SCAN+U single point with band energies, 4 runs (8 k-points, spin-polarised): from 13 s (60 atoms, bands at 1 k-point) to 22 min (180 atoms, bands at 18 k-points, cell with vacuum) on 16 vCPUs (AMD EPYC), summing to 32 min.", "HSE06 single point with band energies (60 atoms, 6 k-points, bands at 5 k-points, spin-polarised): 76 s on 32 vCPUs (AMD EPYC).", "HSE06 single point, out of memory (180 atoms, 2 k-points, spin-polarised, cell with vacuum): 22 s on 16 vCPUs (AMD EPYC).", "HSE06 single point, 2 runs (spin-polarised, cell with vacuum): 4.2 min (60 atoms, 6 k-points) and 11 min (120 atoms, 3 k-points) on 16 vCPUs (AMD EPYC).", "Together these used 168 vCPU-hours.", "These runs were for 4 cuts of its faces together."]}}